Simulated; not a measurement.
{"formula": "Sr8Ga2Ge", "space_group": "C2/m", "property": "Bader charges", "method": {"name": "r²SCAN, with Bader's analysis of the density", "program": "our DFT code", "known_error": "In our tests on over 100 crystals, our DFT code's and VASP's mean charges of an element differed by 0.01 e in the median, and by about 0.3 e at most, in perchlorates, where our DFT code's match a calculation with all the electrons."}, "notes": ["Sites are numbered by element in the order of the structure's list, and are given only where an element's atoms differ by 0.05 e or more.", "A Bader charge is not an oxidation state: in a salt it's usually smaller, and in an alloy it also counts how the atoms share the space.", "Our own script averages the atoms' charges, and gives any maximum of the density on a bond between two like atoms of a non-metal or metalloid to those atoms.", "Electrons between the atoms, as in an electride, count as an atom's unless the density has a maximum there."], "caution": "The crystal's structure or ground state is in some doubt; see the notes after the results.", "structure": {"cell": {"a": 20.188, "b": 5.573, "c": 7.758, "beta": 107.32}, "sites": [["Sr", "4i", 0.0938, 0, 0.4339], ["Sr", "4i", 0.1656, 0, 0.9646], ["Sr", "4i", 0.2888, 0, 0.6797], ["Sr", "4i", 0.4668, 0, 0.2002], ["Ga", "4i", 0.3167, 0, 0.293], ["Ge", "2a", 0, 0, 0]], "relaxed_in": "r²SCAN", "starting_structure": "a calculated one from the Alexandria database"}, "values": {"mean_charges_e": {"Sr": 1.06, "Ga": -2.83, "Ge": -2.82}, "charges_of_unlike_sites_e": {"Sr1": 0.93, "Sr2": 1.16, "Sr3": 1.04, "Sr4": 1.11}, "mean_basin_volumes_Å3": {"Sr": 28.0, "Ga": 64.0, "Ge": 64.8}}, "ground_state": {"method": "r²SCAN", "program": "our DFT code", "energy_above_hull_meV_per_atom": 50, "magnetic_order": "ferromagnetic"}, "notes_on_the_results": {"notes": ["The remaining notes are on the crystal's structure and ground state.", "DFT often gives a metal weak moments that the real one lacks, so this one's may not be real."]}, "run_times": {"this_property": ["Our DFT code, r²SCAN single point with Bader charges (11 atoms, 243 k-points, spin-polarised): 74 s on 16 vCPUs (AMD EPYC)."]}}